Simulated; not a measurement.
{"property": "capture of carriers at a defect's level", "host": "α-quartz SiO₂", "formula": "SiO2", "space_group": "P3_221", "defect": "an interstitial O", "symbol": "O_i", "level": "(0/-1)", "series": ["Capture at the levels of O_i in α-quartz SiO₂", "Capture at the (0/-1) level of O_i in α-quartz SiO₂, alone and with a neighbouring defect", "Capture at the (0/-1) level of interstitials in α-quartz SiO₂", "Capture at the (0/-1) level of interstitial O, in several hosts"], "method": "Every value is calculated by DFT, and not measured, in our plane-wave PAW DFT code. Each is under its method's name: the screened hybrid HSE06; DD-r²SCAN, which is r²SCAN with a share of 1/ε∞ = 0.417 of unscreened exact exchange; the middle-range hybrid HISS; or plain r²SCAN, whose gap is too narrow. The cell has 144 sites, on r²SCAN's lattice, with one mean-value k-point and smooth cutoffs centred on 510 eV (HSE06 and HISS) and 540 eV (DD-r²SCAN and r²SCAN). Each charge's start came from a search of many sites, shapes and spins in r²SCAN and HSE06, on an earlier build. HSE06 relaxed those starts. To find two states that a downhill path joins, one charge's structure is then given the other charge and relaxed. Each method relaxed both states at those spins, and followed each along the line through the minima, with closed shells kept unpolarised. Lower electronic states were searched for at both minima's structures, and not at the other points. The points take a looser SCF tolerance than the default, which moved a test's energy by under 0.2 meV. Where the carrier leaves its orbital on the defect, the difference of the two curves is extended as a straight line. Levels have Kumagai and Oba's correction (Phys. Rev. B 89, 195205), and count from that method's own band edges. The ions beyond the cell are added, as a second vibration that a point charge displaces, to the relaxation energies, Huang–Rhys factors, light, barriers and cross-sections. Cross-sections follow Alkauskas, Yan and Van de Walle (Phys. Rev. B 90, 075202), on each method's anharmonic curves. All take HSE06's electron–phonon coupling with the bands within 26 meV of the edge, uncorrected for the cell's charge, and a point charge's Sommerfeld factor at HSE06's harmonic mean mass. That analysis is by our own code. There is no spin–orbit coupling, dispersion term, vibrational entropy or narrowing of the gap by vibrations.", "lab_check": {"result": "This kind missed most of the marks that were set before it was compared with measurements. Only its levels passed. The figures are HSE06's, mostly for Si, Ge and GaN, and no gate oxide or silicon nitride was checked.", "levels": "Passed in HSE06 and DD-r²SCAN, and missed in the other two. 55 of 57 were found, and missed by 0.13 eV on average (10% of the gap), and by up to 0.67. DD-r²SCAN's missed by 0.13, HISS's by 0.18 and r²SCAN's by 0.28. Differences within a host missed by 0.14 eV, which is 90% of their mean size, though those over 0.2 eV had the right sign in 93% of pairs. The only three in oxides (Ga₂O₃ and ZnO) were all about 0.4 eV too shallow (34 to 71% of their depth). HSE06's gaps of GaN and AlN are 8% too narrow, and the other hybrids' 5 to 16% too wide. Oxides' gaps may be further off.", "relaxation_energies": "Missed. 20 were too large by 0.17 eV on average (53% of the measured mean), as an offset and not a factor, and the other hybrids' were larger still. In GaN about 0.07 eV of that comes from how the measured ones are defined. Changes within a host were good to 28%, and those over 0.1 eV had the right sign in 96% of pairs. Ten phonon energies were 37% too low, largely as they leave out the ions beyond the cell.", "light": "Missed. All 16 energies were too low, by 0.45 eV on average (17%; DD-r²SCAN's missed by 12% and HISS's by 11%) and by up to 1.3 in ZnO, though changes over 0.2 eV within a host all had the right sign. Ten widths in GaN were within 11% on average, but their order was unreliable.", "cross_sections": "Missed badly. 30 of 44 got a value. The 16 that release under three times their relaxation energy were off by a median factor of 10, and by up to 10⁵. The other 14 were off by a median factor of about 6,000, and by up to 10¹⁰ or more, nearly all too low, as were all 7 at attractive centres.", "barriers": "Missed. The cross-sections' own had a value for only 11, which missed by 0.02 eV on average, or as much as their size. Of the 16 classical barriers on the curves, 8 were under 0.1 eV, and the rest were 0.12 to 2.3 eV. So a high barrier or a small cross-section here doesn't show that the real capture is slow."}, "known_error": "A random sample, of 69 levels of 25 defects, was repeated in HSE06 in a cell about twice as large, at one k-point. In gaps over 2 eV the levels moved by 0.3% of the gap on average, the relaxation energies by 1.5% of their mean and the barriers by 5% of theirs. In narrower gaps those were 1.3%, 7% and 27%, the last mostly in a few cases. Cross-sections typically moved under twofold, but at worst by over 10⁵ (in Ge). By the later, fuller set of those repeats, about one in nine distances between the minima, and one in seven Huang–Rhys factors, moved by 10% or more. Searching 26 crossings in all coordinates changed their barriers by about 20% of their mean, and lowered 5 by over 0.1 eV. In a small cell, VASP's HSE06 repeated 172 sums of the two relaxation energies to 0.3% of their mean in the wider gaps, and to 0.5% in the narrower. In one more it ended in another electronic state, and was 55% higher. A barrier that rests on an extended curve is rough. Searching 61 defects again, with three times the random moves, found a lower state at 7 of their 183 stable charges (4%).", "definitions": "Q is the mass-weighted distance along the straight line from the higher charge's minimum (x = 0) to the lower's (x = 1). A charge's relaxation energy is its energy at the other's structure above its own minimum. Its phonon energy is from the cell's curvature along Q about that minimum, and its Huang–Rhys factor counts the phonons in its relaxation. A barrier on the curves is the least classical energy at which the two states meet, with the carrier at its band's edge. Tunnelling or a crossing off the line can make a real activation energy far lower, and a repulsive centre's field adds to it. Marcus's is (released − λ)²/4λ, for the mean relaxation energy λ, where the two are within twofold. A capture is inverted if it releases more than the final charge's relaxation energy. Light's energies are vertical ones, between the level and that band's edge. They're given where they lie in the gap and both charges keep the carrier on the defect, and don't show that it glows. A width is at half height, for a Gaussian. It takes one vibration along the line for all those in the cell, and so is narrower than they would give wherever soft and stiff ones both take part. A cross-section is for direct capture by many phonons alone, into one final structure, and is the coefficient over √(3kT/m), with the density-of-states mass. It leaves out capture through excited or hydrogen-like states, other vibrations, Auger capture and light, so a real one can be far larger. The carrier is taken to be in its band, though many oxides trap holes by themselves. A host's atom between the sites, with an empty site beside it, has sometimes just swung aside by about 1 Å, with its bonds whole. A small v is a vacancy.", "notes_with_values_in_HSE06_unless_they_name_another_method": ["Some of these results are doubtful; see the notes after them."], "band_gap_eV": {"HSE06": 7.82, "DD-r²SCAN": 10.58, "HISS": 8.97, "r²SCAN": 6.61}, "level_above_valence_band_eV": {"HSE06": 4.14, "DD-r²SCAN": 5.82, "HISS": 4.94, "r²SCAN": 3.09}, "distance_between_the_minima_u½Å": {"HSE06": 5.71, "DD-r²SCAN": 5.82, "HISS": 5.86, "r²SCAN": 5.54}, "longest_move_of_an_atom_Å": {"HSE06": 0.59, "DD-r²SCAN": 0.63, "HISS": 0.62, "r²SCAN": 0.59}, "part_of_each_relaxation_energy_from_ions_beyond_the_cell_eV": 0.33, "states": [{"charge": 0, "net_spin_μB": 0, "structure_in_HSE06": "One O lies 0.82 Å from a 2-fold site of O, with 1 O at 1.44 Å and 1 Si at 1.65 Å. Of the host's other atoms, these have drawn apart: Si–O from 1.62 to 2.33 Å.", "relaxation_energy_eV": {"HSE06": 3.55, "DD-r²SCAN": 4.18, "HISS": 4.1, "r²SCAN": 2.85}, "phonon_energy_meV": {"HSE06": 34, "DD-r²SCAN": 35, "HISS": 35, "r²SCAN": 33}, "Huang_Rhys_factor": {"HSE06": 99.0, "DD-r²SCAN": 110.0, "HISS": 110.0, "r²SCAN": 79.0}}, {"charge": -1, "net_spin_μB": 1, "structure_in_HSE06": "One O lies between the sites, with 2 Si at 1.70 to 1.82 Å and 1 O at 1.98 Å.", "relaxation_is_a_rough_one_from_an_extended_curve_in": "HSE06, DD-r²SCAN, HISS and r²SCAN", "relaxation_energy_eV": {"HSE06": 6.29, "DD-r²SCAN": 6.15, "HISS": 6.69, "r²SCAN": 5.66}, "phonon_energy_meV": {"HSE06": 51, "DD-r²SCAN": 52, "HISS": 51, "r²SCAN": 50}, "Huang_Rhys_factor": {"HSE06": 120.0, "DD-r²SCAN": 120.0, "HISS": 130.0, "r²SCAN": 110.0}}], "electron_capture": {"reaction": "O_i(0) + e⁻ → O_i(-1)", "centre": "neutral", "energy_released_eV": {"HSE06": 3.68, "DD-r²SCAN": 4.76, "HISS": 4.03, "r²SCAN": 3.51}, "barrier_rests_on_an_extended_curve_in": "HSE06, HISS and r²SCAN", "Marcus's_barrier_eV": {"HSE06": 0.08, "DD-r²SCAN": 0.01, "HISS": 0.09, "r²SCAN": 0.03}, "absorbed_light_that_frees_the_carrier_eV": {"HSE06": 7.24, "DD-r²SCAN": 8.94, "HISS": 8.13, "r²SCAN": 6.36}, "doubts_on_the_cross_section": "The coupling along the line is very weak, as it is where symmetry forbids it, so other vibrations, or a band just past the edge, may carry the capture.", "direct_multiphonon_cross_section_at_300_K_cm²": {"HSE06": 1.6e-22, "DD-r²SCAN": 4.8e-20, "HISS": 9.7e-23, "r²SCAN": 1.4e-21}, "its_range_among_the_hybrids_in_decades": 2.7, "in_HSE06": {"coupling_eV_per_u½Å": 0.0004, "coupling_taken_at": "O_i(-1)", "Sommerfeld_factor_at_300_K": 1.0, "coefficient_at_300_K_cm³_per_s": 2.6e-15, "cross_section_cm²": {"150 K": 1e-24, "450 K": 1.8e-21}, "its_activation_energy_near_300_K_eV": 0.17}}, "hole_capture": {"reaction": "O_i(-1) + h⁺ → O_i(0)", "centre": "attractive", "energy_released_eV": {"HSE06": 4.14, "DD-r²SCAN": 5.82, "HISS": 4.94, "r²SCAN": 3.09}, "barrier_on_the_curves_eV": {"HSE06": 0.09, "r²SCAN": 0.02}, "Marcus's_barrier_eV": {"HSE06": 0.03, "DD-r²SCAN": 0.02, "HISS": 0.01, "r²SCAN": 0.08}, "emitted_light_eV": {"HSE06": 0.59, "DD-r²SCAN": 1.64, "HISS": 0.84, "r²SCAN": 0.25}, "its_width_at_0_K_eV": {"DD-r²SCAN": 0.83}, "doubts_on_the_cross_section": "In HSE06, DD-r²SCAN and HISS the curves cross close to the minimum at which the coupling was taken, where a coupling that is linear in the move vanishes, so the cross-section may be off tenfold or more, mostly by being too small. An attractive centre often captures much faster through its hydrogen-like states.", "direct_multiphonon_cross_section_at_300_K_cm²": {"HSE06": 5.2e-15, "DD-r²SCAN": 2e-17, "HISS": 2.8e-15}, "its_range_among_the_hybrids_in_decades": 2.4, "in_HSE06": {"coupling_eV_per_u½Å": 0.032, "coupling_taken_at": "O_i(-1)", "Sommerfeld_factor_at_300_K": 63.0, "coefficient_at_300_K_cm³_per_s": 3e-08, "cross_section_cm²": {"150 K": 7.6e-15, "450 K": 5e-15}, "its_activation_energy_near_300_K_eV": -0.01}}, "agreement_between_methods": {"the_level_lies": {"in the gap's upper half": "HSE06, DD-r²SCAN and HISS", "in the gap's lower half": "r²SCAN"}, "the_lower_barrier_on_the_curves_is": {"the hole's": "HSE06, HISS and r²SCAN", "the electron's": "DD-r²SCAN"}, "the_electron's_capture_is": {"not inverted": "HSE06, DD-r²SCAN, HISS and r²SCAN"}, "the_hole's_capture_is": {"inverted": "HSE06, DD-r²SCAN, HISS and r²SCAN"}, "range_of_λ_among_the_hybrids_as_percent_of_its_mean": 9}, "atoms_in_HSE06": {"orbital_that_takes_the_carrier": "By Löwdin's projections at x = 0.4 and one k-point, which can make like atoms differ, it has 49% on O1 (mostly p) and 45% on O2 (mostly p), and 0% on the half of the atoms that is furthest from the defect.", "bonds_and_near_distances_that_change_most_Å_from_0_to_-1": ["O1–Si2 2.460 → 1.825", "O1–O2 1.441 → 1.978", "Si1–O2 2.333 → 1.796", "Si2–O5 1.606 → 1.694", "Si1–O3 1.601 → 1.678", "Si1–O4 1.603 → 1.662"], "columns": "atom | place at x = 0, in Å from the defect's middle | move to x = 1, in Å | moments at x = 0 and 1, in μB | Bader charges likewise", "nearest_atoms": ["O1 | 0.00 0.00 0.00 | 0.35 -0.47 -0.11 | 0.00 0.51 | -0.83 -1.22", "O2 | -0.64 -0.58 1.15 | -0.56 0.06 -0.04 | 0.00 0.44 | -0.88 -1.30", "Si1 | -1.36 0.35 -0.86 | 0.18 -0.21 0.30 | 0.00 0.01 | 3.34 3.34", "O3 | -0.65 0.97 -2.16 | 0.10 -0.13 0.21 | 0.00 0.00 | -1.67 -1.67", "Si2 | 0.12 -2.01 1.41 | -0.12 0.31 -0.23 | 0.00 0.01 | 3.33 3.34", "O4 | -2.28 1.38 -0.04 | 0.21 0.08 -0.04 | 0.00 0.00 | -1.67 -1.67", "O5 | -0.84 -2.58 2.57 | 0.05 0.11 -0.10 | 0.00 0.00 | -1.66 -1.66"]}, "curves_in_HSE06": {"columns": "x | Q in u½Å | the cell's energy in eV above its own minimum, of O_i(0) | of O_i(-1). Brackets mark a point that the curve leaves out, as one charge's electrons are changing their state there or before it, and a dash one that wasn't obtained.", "points": ["-0.72 | -4.10 | 2.581 | (6.728)", "-0.53 | -3.01 | 1.395 | (5.603)", "-0.35 | -2.00 | 0.608 | (4.846)", "-0.19 | -1.09 | 0.176 | (4.430)", "0.00 | 0.00 | 0.000 | (4.258)", "0.20 | 1.14 | 0.162 | (3.978)", "0.40 | 2.28 | 0.580 | 2.725", "0.60 | 3.43 | 1.208 | 1.391", "0.80 | 4.57 | 2.090 | 0.384", "1.00 | 5.71 | 3.219 | 0.000", "1.12 | 6.42 | 3.945 | 0.159", "1.24 | 7.07 | 4.612 | 0.601", "1.36 | 7.79 | (5.372) | 1.383", "1.51 | 8.60 | – | 2.550"]}, "host_crystal": {"primitive_cell_Å": ["4.9192 0.0000 0.0000", "-2.4596 4.2602 0.0000", "0.0000 0.0000 5.4160"], "supercell_matrix": [[-2, 1, 0], [-2, -3, 0], [2, 1, 2]], "nearest_image_Å": 13, "means_over_directions_in_r²SCAN": {"optical_permittivity": 2.4, "static_permittivity": 4.5, "mean_longitudinal_optical_phonon_meV": 124}, "masses_of_one_band_and_valley_in_HSE06": {"electron": {"density_of_states": 0.49, "harmonic_mean": 0.49}, "hole": {"density_of_states": 4.2, "harmonic_mean": 3.0}}}, "notes_on_the_results": {"notes_with_values_in_HSE06_unless_they_name_another_method": ["At the other charge's structure O_i(0) has a lower electronic state than the one whose values are given: by 0.08 eV in HSE06 (net spin 0 μB), 0.54 eV in DD-r²SCAN (net spin 0 μB), 0.30 eV in HISS (net spin 0 μB) and 0.11 eV in r²SCAN (net spin 0 μB).", "In DD-r²SCAN and HISS an atom moves by over 0.6 Å, so one straight vibration describes the change only roughly.", "A level that involves a strongly relaxed state can depend on the cell. "]}, "run_times": ["HSE06 relaxation and search for lower electronic states in our DFT code, 3 runs (145 atoms): 21 to 22 s each on one H200.", "HSE06 in our DFT code: both charges' relaxations, the points of both curves, and the searches for lower electronic states (145 atoms): 147 s on one H200.", "HSE06 relaxation of the perfect supercell, and band edges in the primitive cell, in our DFT code (144 atoms): 15 s on one H200.", "HSE06 electron–phonon couplings with the band edges in our DFT code (145 atoms): 76 s on one H200.", "DD-r²SCAN in our DFT code: both charges' relaxations, the points of both curves, and the searches for lower electronic states (145 atoms): 234 s on one H200.", "DD-r²SCAN relaxation of the perfect supercell, and band edges in the primitive cell, in our DFT code (144 atoms): 14 s on one H200.", "HISS in our DFT code: both charges' relaxations, the points of both curves, and the searches for lower electronic states (145 atoms): 233 s on one H200.", "HISS relaxation of the perfect supercell, and band edges in the primitive cell, in our DFT code (144 atoms): 24 s on one H200.", "r²SCAN in our DFT code: both charges' relaxations, the points of both curves, and the searches for lower electronic states (145 atoms): 342 s on 32 vCPUs (AMD EPYC).", "r²SCAN relaxation of the perfect supercell, and band edges in the primitive cell, in our DFT code (144 atoms): 10 s on 32 vCPUs (AMD EPYC)."]}